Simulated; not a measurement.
{"formula": "KHg2PdF8", "space_group": "P-1", "property": "band gap", "method": {"name": "HSE06, without phonons or spin–orbit coupling", "program": "dft", "known_error": "In our one test on a magnet of a 4d or 5d metal HSE06's gap was about 2 eV wider than the measured one, and in 44 magnetic insulators of 3d metals it missed by 0.7 eV on average."}, "notes": ["Whether the gap is direct is judged in the zone of the magnetic cell, which is twice as large as the crystal's primitive cell and folds its bands.", "Excitations within a partly filled d shell can absorb light far below this gap.", "Spin–orbit coupling, which is left out, may change this gap.", "The remaining notes are on the crystal's structure and ground state.", "r²SCAN can choose the wrong magnetic order, or give one to a crystal that really has none."], "values": {"band_gap_eV": 3.28, "gap_type": "indirect", "least_direct_gap_eV": 3.34, "band_gap_with_spin_orbit_eV": null, "sizes_of_the_largest_moments_within_atomic_spheres_μB": {"Pd": 0.64}}, "structure": {"cell": {"a": 4.594, "b": 5.461, "c": 7.455, "alpha": 95.16, "beta": 89.78, "gamma": 93.83}, "sites": [["K", "1a", 0, 0, 0], ["Hg", "2i", 0.4715, 0.4869, 0.7423], ["Pd", "1b", 0, 0, 0.5], ["F", "2i", 0.0725, 0.7611, 0.2917], ["F", "2i", 0.069, 0.7671, 0.6774], ["F", "2i", 0.4156, 0.2357, 0.5165], ["F", "2i", 0.4977, 0.2622, 0.0352]], "relaxed_in": "r²SCAN", "starting_structure": "a calculated one from the Alexandria database"}, "ground_state": {"method": "r²SCAN", "program": "dft", "energy_above_hull_meV_per_atom": 59, "band_gap_eV": 1.65, "band_gap_with_spin_orbit_eV": 1.61, "magnetic_order": "antiferromagnetic"}, "notes_on_the_results": {"notes": ["HSE06 with spin–orbit coupling isn't set up here for magnets. The change that the coupling makes in r²SCAN would leave a gap of 3.24 eV, but what it does to this partly filled shell there needn't hold in HSE06."]}, "run_times": {"this_property": ["HSE06 single point with band energies (24 atoms, 20 k-points, bands at 7 k-points, spin-polarised): 34 s on 16 vCPUs (AMD EPYC)."]}}